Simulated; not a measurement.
{"formula": "TiCl2", "space_group": "P-3m1", "property": "the formation energy and the cohesive energy", "method": {"name": "the RPA on formation and cohesion, starting from the crystal as relaxed in r²SCAN+U+rVV10 (U = 1.4 eV on Ti)", "program": "VASP 6.6.1", "as_run": ["VASP calculated the energy by the RPA, with exact exchange, on r²SCAN's orbitals, for the structure that r²SCAN+U+rVV10 relaxed, and moved no atom."], "by_quantity": ["formation energy: RPA; from hcp Ti and Cl₂ molecules", "cohesive energy: RPA"], "in_general": "Exact exchange plus correlation in the random-phase approximation (RPA), on r²SCAN's orbitals, for the relaxed crystal, its elements and most free atoms, without vibrations. It takes metals and magnets. In our tests it missed 41 measured formation enthalpies by 0.05 eV per atom on average, and r²SCAN by 0.07. Twelve light insulators' cohesive energies were 0.1 to 0.4 eV per atom below the measurements in Goldzak et al. (2022). VASP gives the exchange and correlation energies. In a second check, our DFT code repeats them for the crystal and most elements, but no free atom. Our own scripts combine and extrapolate runs with several cutoffs, k-meshes, boxes and frozen cores.", "caveats": ["In our tests on six magnetic compounds with O, S or F and no f element, VASP's RPA missed the measured formation enthalpies by 0.05 eV per atom on average (r²SCAN by 0.08), and bound NiO 0.12 too weakly.", "The error is judged from the changes with the k-mesh and from tests against a second program. The cohesive energy's error also has an allowance for the free atoms, which is largest, and partly a guess, for an open d shell. Both errors leave out the RPA's own error.", "The RPA's orbitals, r²SCAN's and not PBEsol's, were chosen here partly because they matched measured energies and volumes slightly better, in tests that may have included this crystal."]}, "notes": ["In our tests on six magnetic compounds with O, S or F and no f element, VASP's RPA missed the measured formation enthalpies by 0.05 eV per atom on average (r²SCAN by 0.08), and bound NiO 0.12 too weakly. Our DFT code's RPA bound NiO and MnO 0.03 and 0.09 more weakly than VASP's did, so a formation energy's error allows 0.03 eV for each μB.", "The error is judged from the changes with the k-mesh and from tests against a second program. The cohesive energy's error also has an allowance for the free atoms, which is largest, and partly a guess, for an open d shell. Both errors leave out the RPA's own error. The calculations went as far as 72 k-points for TiCl₂, with reduced cutoffs on the finest mesh."], "values": {"formation_energy_by_the_RPA_in_eV_per_atom": "-1.66 (from hcp Ti and Cl₂ molecules)", "cohesive_energy_by_the_RPA_in_eV_per_atom": 3.97}, "structure": {"cell": {"a": 3.705, "c": 5.792}, "sites": [["Ti", "1a", 0, 0, 0], ["Cl", "2d", "1/3", "2/3", 0.2416]], "relaxed_in": "r²SCAN+U+rVV10 (U = 1.4 eV on Ti)", "starting_structure": "a calculated one from the Materials Project"}, "notes_on_the_results": {"notes": ["VASP calculated the energy by the RPA, with exact exchange, on r²SCAN's orbitals, for the structure that r²SCAN+U+rVV10 relaxed, and moved no atom.", "Formation energy by the RPA: −1.66 ± 0.04 eV per atom, from hcp Ti (space group P6_3/mmc) and Cl₂ molecules, whose energies were found beforehand. Solid Ti is as r²SCAN+rVV10 relaxed it.", "r²SCAN+U+rVV10 itself gives a formation energy of −1.882 eV per atom, from Ti's fitted energy and Cl₂'s fitted energy.", "Cohesive energy by the RPA: 3.97 ± 0.21 eV per atom, from free atoms, without zero-point motion. For comparison, it gives 4.6 ± 0.6 for hcp Ti and 1.16 for Cl₂ molecules, in eV per atom.", "On the same structure as the RPA, exact exchange alone gives 2.6 eV per atom.", "TiCl₂ was run with spin, in the magnetic order that it was relaxed in, and r²SCAN's orbitals give it up to 1.5 μB on an atom."], "on_the_method": {"uncertainty_of_the_calculation": {"formation energy": "0.04 eV per atom", "cohesive energy": "0.21 eV per atom"}}}, "run_times": {"this_calculation": ["Choice of k-meshes: 1 s on 4 vCPUs (Intel Xeon).", "VASP, r²SCAN ground state, 2 runs (6 atoms, spin-polarised): 45 s (12 k-points) and 8.2 min (432 k-points) on 16 vCPUs (AMD EPYC).", "VASP, RPA@r²SCAN total energy with its ground state (6 atoms, 12 k-points, 460 eV cutoff, all bands, 307 eV response cutoff, spin-polarised): 1.8 h on 32 vCPUs (Intel Xeon).", "VASP, RPA@r²SCAN total energy at reduced cutoffs with its ground state (6 atoms, 12 k-points, 380 eV cutoff, bands to 173 eV, 118 eV response cutoff, spin-polarised): 5.3 min on 16 vCPUs (AMD EPYC).", "VASP, RPA@r²SCAN total energy at reduced cutoffs with its ground state, 2 runs (6 atoms, 380 eV cutoff, bands to 173 eV, 118 eV response cutoff, spin-polarised): 11 min (30 k-points) and 54 min (72 k-points) on 32 vCPUs (AMD EPYC).", "Together these used 96 vCPU-hours."]}}